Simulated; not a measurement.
{"formula": "CsCuAmSe3", "space_group": "Cmcm", "property": "magnetic ground state among collinear orders", "method": {"name": "r²SCAN+rVV10", "program": "dft", "known_error": "On compounds of Ce, Yb and the actinides in our tests, it told rightly whether a magnet has a net moment or is an antiferromagnet in 29 of 41, and gave moments to 30 of 43 that have no magnetic order."}, "notes": ["The moments are spins alone, and a site's is that within a sphere whose radius is about 0.4 of its atom's shortest bond.", "A label such as Se1 counts that element's sites, in the structure's order.", "The values with spin–orbit coupling rest on a further run, with no atom moved and the spins started along c. All the others leave it out.", "Nearly all the compounds of Am from which the hull is built are copies of like elements' compounds, so a missing competing phase is likelier than usual.", "A partly filled 5f shell has several states in r²SCAN, and a calculation can end in one that is up to 0.1 eV per atom above the lowest, with another gap and another ranking of the magnetic orders. In our tests against measurement, r²SCAN bound trivalent americium too weakly, by about 0.8 eV for each Am atom, and tetravalent by 0.4. So it can make americium divalent where it really isn't.", "The moments on americium are the spins alone, without the orbital moment. In trivalent americium, the usual kind, the orbital moment cancels the spin, so americium may really have no moment.", "r²SCAN puts the filled 5f levels of americium too high and the empty ones too low, which can close a gap.", "r²SCAN+rVV10 can give a metal moments that are too large, or that the real one lacks, and can choose the wrong order."], "caution": "Some of these results are doubtful; see the notes after them.", "structure": {"cell": {"a": 4.127, "b": 15.645, "c": 10.772}, "sites": [["Cs", "4c", 0, 0.2609, 0.25], ["Cu", "4c", 0, 0.5392, 0.25], ["Am", "4a", 0, 0, 0], ["Se", "4c", 0, 0.9482, 0.25], ["Se", "8f", 0, 0.3808, 0.5609]], "relaxed_in": "r²SCAN+rVV10", "starting_structure": "a guess, made by putting other elements into another crystal's structure, with its cell estimated from like compounds, by learned potentials and a fit to DFT's volumes"}, "values": {"magnetic_order": "antiferromagnetic", "kind_of_order_is_decided_in_this_method": false, "net_moment_μB_per_formula_unit": 0.0, "site_moments_μB": {"Cu": [0.24, -0.24], "Am": [5.76, -5.76], "Se1": [0.18, -0.18], "Se2": [0.18, -0.18]}, "with_spin_orbit": {"sizes_of_spin_moments_μB": {"Cu": 0.21, "Am": 5.51, "Se": 0.16}}, "without_it_on_the_same_k_points": {"sizes_of_spin_moments_μB": {"Cu": 0.24, "Am": 5.76, "Se": 0.18}}, "list_of_orders": [{"order": "the ground state's order (spins opposed in none of the Am–Am pairs at 4.13 Å, none at 5.39 Å and all at 8.09 Å)", "energy_meV_per_magnetic_atom": -2.3}, {"order": "parallel spins", "energy_meV_per_magnetic_atom": 0}, {"order": "spins opposed in half of the Am–Am pairs at 4.13 Å, none at 5.39 Å and 1/4 at 8.09 Å", "energy_meV_per_magnetic_atom": 32}, {"order": "spins opposed in none of the Am–Am pairs at 4.13 Å, half at 5.39 Å and none at 8.09 Å", "energy_meV_per_magnetic_atom": 52}, {"order": "spins opposed in none of the Am–Am pairs at 4.13 Å, all at 5.39 Å and none at 8.09 Å", "energy_meV_per_magnetic_atom": 121}]}, "ground_state": {"method": "r²SCAN+rVV10", "program": "dft", "energy_above_hull_meV_per_atom": 0}, "notes_on_the_results": {"notes": ["By their coarse meshes of k-points, the list's energies can be several meV off.", "The magnetic order is undecided, since the lowest states are too close to rank with confidence. One of them has a net moment of 5.0 μB per formula unit, and the values are for another. Spins are parallel out to 6.79 Å, and opposed in all of the Am–Am pairs at 8.09 Å and in none at 8.25 Å. The spins form alternating (010) layers, 7.8 Å apart. The pairs that Se bridges at over 140° are Am–Se–Am at 5.39 Å (146°), all parallel.", "This is the lowest state found from ten collinear starts. The list's distances and energies, per Am, are from rougher runs with fewer k-points, on the structure relaxed from parallel spins. With the full k-points, and relaxed only where that promised a gain, this state lies 2.1 meV per Am below parallel spins. Relaxing this order promised next to no gain, so its structure is the one to which the parallel start relaxed. The list leaves out further states, from +56 up."]}}